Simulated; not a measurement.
{"defect": "a vacancy of Ga", "passivant": "H", "place": "3.4 Å into the GaN from interface 1, the Ga face, (0001), of GaN under Al₂O₃", "stack": "Al₂O₃ on GaN(0001)", "series": ["H at one Ga vacancy (at Ga110, a vacancy of Ga) in a stack of Al₂O₃ on GaN(0001), by the number of passivating atoms"], "model": "The clean cell has 285 atoms and is 11.5 × 11.5 Å in the plane. It repeats 13 Å of GaN and 11 Å of amorphous Al₂O₃, with no vacuum. The cell is a periodic stack of 13 Å of GaN(0001), at its own r²SCAN lattice in the plane, and 11 Å of amorphous Al₂O₃, of about 3.2 g/cm³. The channel's two faces have 14 Ga–O, 12 N–Al, 3 N–H and 1 Ga–H bonds. The film has just enough oxygen to close every shell. The learned potentials NEP89 and PET-MAD melted the film and cooled it over about 110 ps, with restraints that kept the faces' chosen bonds, the layers and a small dipole, and hindered its crystallising. It was chosen from several such quenches for a clean gap and a weak field in the channel, in r²SCAN. r²SCAN made and undid 24 defects in it, to let it settle, and relaxed its atoms and its period. A real interface has many local structures, and this is only one model. The disorder of so small a cell leaves a built-in field of about 0.9 V/nm in the film, in HSE06, which shifts its levels with depth. The Al₂O₃ has partly ordered, following the crystal, with its O in five planes, so it is no true glass, though its band edges are taken as the glass's.", "method": "Plane-wave PAW DFT in our DFT code, with waves that fade out about a cutoff of 510 eV and end at 561, the one k-point (¼, ¼, ¼) and 0.01 eV of Gaussian smearing. The meta-GGA r²SCAN and the screened hybrid HSE06 each relaxed all the atoms, at a fixed lattice. The learned potential PET-MAD, which knows no charge, relaxed 84 starts of the bare defect and 46 with the passivant, and proposed their forms. Rough neutral single points, and then the relaxed states' orbitals, suggested which charges could be stable with the Fermi level between about -0.3 and 3.5 eV on HSE06's scale below. No charge past ±4 was tried, nor past ±2 in a cell that differs from the clean one only by an O atom or an added H. This case is an exception, as its search went on to +5. r²SCAN relaxed the likeliest forms, and any that were built by rule, with the charge +4, +3, +2, +1, 0, −1, −2 or −3 when bare and +5, +4, +3, +2, +1, 0, −1 or −2 with the passivant. In each charge that the bare defect or the passivated one held, it also relaxed any new form among the lowest two that another learned potential found from those forms and 32 or more distortions. For the bare and the passivated defect that search had two rounds, whose starts and forms are counted together, repeats included. The second had more and other distortions, and handed up to twice as many forms to r²SCAN. Since the first binding energies suggested that the two cells had settled differently, each was then also started from the other's stable states, with the passivant taken out or put in as ions. In the end, in the model of the images, one Gaussian and its dipole were replaced, unless that gave a lower energy, by three Gaussian charges of either sign, at the defect's centre and 4 Å above and below it, which add up to its own and are fitted to the far atoms' potential. The forms were then ranked again. HSE06 relaxed the lowest of them, and further starts. Each charge's lowest state was then solved again with a free spin and a search for lower electronic states. A charge counts only if it stays at the defect, and its periodic images are removed by this study's own solution of Komsa and Pasquarello's model for layered dielectrics. The single points are only of the charges that HSE06 holds. So small a cell can't show a shallow level. A layer's band edges are calculated apart, in the same functional on a k-mesh, and lined up by the potential at its inner atoms. They are the bulk material's, and lack a thin layer's confinement, though a monolayer's are those of the lone sheet. A crystal's have r²SCAN's shift from spin–orbit coupling, which nothing else has, and a glass's lie in the tails of its bands. No energy has vibrations or temperature.", "known_errors": "Against 10 measured activation energies of H₂'s reaction with dangling bonds and of the H's loss, with zero-point terms, HSE06 was 0.35 eV off on average (16% of their size). That missed our marks, but beat predicting no change between like cases. The others' mean misses were: HISS 0.36 eV (17%), r²SCAN 0.39 eV (18%). At the Si and Ge of a channel, its barriers counted from H₂ in the gas were on average 0.33 eV too low (21%), and its energies to free an H atom 0.48 eV too high (18%). Some of the measured barriers count from H₂ dissolved in the oxide, which could move that first error by 0.1 eV (6%) either way. Those are all in Si, SiGe, SiC or SiO₂, and no other material's, passivant's or step's energy was checked. r²SCAN's anharmonic X–H stretches were on average 2.6% from 12 measured ones, some of them on free surfaces. That failed our check, as it did no better between like cases than predicting no change. Against 10 measured levels of dangling bonds at Si and SiC under SiO₂, HSE06 was 0.58 eV off on average (28% of the gap). That failed our check, as it did no better between like cases than predicting no change. On Si its +1/0 levels were on average 0.31 eV too low (28%), and its 0/−1 levels 0.13 eV too high (12%). On SiC those of a C adatom over a second-layer C, which may not be the measured centre, were 2.01 eV too high (62%). On the hollow site, which was tried afterwards, its +1/0 level was 0.43 eV too low (13%), and its 0/−1 level 0.92 eV too high (28%). Against 46 measured levels of main-group defects in bulk crystals, placed in the middle of such stacks' channels, HSE06 gave a value for 43, and was 0.13 eV off on average (7% of the gap). That missed our marks, but beat predicting no change between like cases. Against 24 measured levels of transition metals placed likewise, HSE06 was 0.18 eV off on average (13% of the gap). That passed our check. Against 9 measured levels in insulators, which are less surely assigned, HSE06 gave a value for 7, and was 0.54 eV off on average (8% of the insulator's calculated gap), mostly too low. That missed our marks, but beat predicting no change between like cases. Against 36 measured valence offsets at insulators, HSE06 was 0.73 eV off on average (36% of their size), mostly too low. That missed our marks, but beat predicting no change between like cases. HSE06's isotropic hyperfine couplings were a median of 22% from 9 measured ones. That missed our marks, but beat predicting no change between like cases. This stack's HSE06 barrier for holes from GaN into amorphous Al₂O₃, at its (0001) face, is 0.65 eV (60%) under the median of 5 laboratories' measurements, which span 1.4 eV. This stack's HSE06 barrier for holes from GaN into amorphous Al₂O₃, at its (000-1) face, is 0.56 eV (28%) under one laboratory's measurement. This stack's HSE06 barrier for electrons from GaN into amorphous Al₂O₃, at its (0001) face, is 0.40 eV (18%) under one laboratory's measurement. A 4×4 k-mesh moved r²SCAN's formation energies of seven defects by up to 0.03 eV (about 1%) in a stack on Si that is 12 Å wide, and a Si vacancy's by 0.18 eV (about 5%) in one of 11 Å. The search for forms had one round unless the method says two, and it can miss a lower one, above all in a glass. After one round, a harder search put some charge over 0.1 eV lower in r²SCAN in 18 of 70 random defects, by 0.55 eV on average (19% of those formation energies) and up to 1.3. After two, a third round did so in 8 of 50 others, by 0.47 eV on average (23% of those formation energies) and up to 1.0. A state with fewer than two unpaired electrons had our DFT code's light search for lower electronic states, and its standard one lowered none of 180 such states. In 139 defects, VASP's r²SCAN levels on the same structures differed by 0.02 eV on average (0.8% of the first layer's HSE06 gap). In 73 cases drawn at random, a wider search from another seed found a passivated form over 0.1 eV lower in r²SCAN for 21, by up to 3.44 eV (74% of its binding energy). In 69 cases, VASP's r²SCAN binding energy on the same structures differed by 0.03 eV on average (0.5%).", "notes": ["The lone interstitial: In HSE06's charge +1 it brings the new bonds N14–Ga59 and N74–H286. In HSE06's charge −1 it brings the new bonds Ga46–H286, Ga48–H286 and Ga58–H286.", "Bare: In HSE06's charge +4, +3, +2 and +1 a neighbouring N has moved into the vacant site and left its own, which makes another defect. So a level between such a charge and another joins two different defects.", "Bare: In HSE06 these atoms have left their sites in the clean stack, by up to 2.1 Å: in charge +4, +3 and +2, O151 and O225; in charge +1, N125, O151 and O225. The energies and levels of such a charge include that rearrangement.", "Bare: In charge +1 the atoms ended in different forms in HSE06 and r²SCAN, so part of their difference is one of structure.", "Bare: In HSE06's charge +4, +3, +2 and +1 the stack has rebonded well beyond the defect, and an atom over 5 Å away has moved by over 1 Å. Its energy and levels include that rearrangement.", "Bare: In r²SCAN charge +1 has another spin than in HSE06.", "With the passivant: In HSE06's charge +5, +4, +3 and +2 a neighbouring N has moved into the vacant site and left its own, which makes another defect. So a level between such a charge and another joins two different defects.", "With the passivant: In HSE06 these atoms have left their sites in the clean stack, by up to 2.1 Å: in charge +5, +4, +3 and +2, O151 and O225. The energies and levels of such a charge include that rearrangement.", "With the passivant: In HSE06's charge +5, +4, +3 and +2 the stack has rebonded well beyond the defect, and an atom over 5 Å away has moved by over 1 Å. Its energy and levels include that rearrangement.", "With the passivant: At a level outside the gap of GaN, one of the two charges would in time give its carrier to those bands. It stays at the defect here, since this thin cell's gap is wider or its own atoms hold it."], "conventions": "Edges, levels and orbitals count from each functional's own valence edge of GaN, where that layer comes nearest to the bare defect, though a lone interstitial inside that layer counts from the edge at its own place. A built-in field makes that edge vary with depth, which moves any energy that changes the charge. A binding energy is what it takes to remove the passivant, and a reaction energy is negative where passivation gives energy off. An energy at an edge or at mid-gap has the Fermi level there in GaN, and each defect in its lowest held charge. Atoms keep their numbers in the clean stack, added ones follow those, and z runs across the layers. Each near atom is at its periodic image nearest the defect, so a bond may cross the cell's edge. An IAO charge is an atom's charge in our DFT code's intrinsic atomic orbitals.", "band_edges_eV": {"HSE06": {"GaN": {"valence": 0.0, "conduction": 3.21}, "amorphous Al₂O₃": {"valence": -0.39, "conduction": 5.04}}, "HISS": {"GaN": {"valence": 0.0, "conduction": 4.06}, "amorphous Al₂O₃": {"valence": -0.64, "conduction": 5.87}}, "TASK": {"GaN": {"valence": 0.0, "conduction": 3.11}, "amorphous Al₂O₃": {"valence": -0.24, "conduction": 5.88}}, "r²SCAN": {"GaN": {"valence": 0.0, "conduction": 2.36}, "amorphous Al₂O₃": {"valence": -0.13, "conduction": 4.24}}, "G₀W₀ from HSE06, in the bulk crystal, on HSE06's scale, with no like correction to the defect's levels": {"known_error": "G₀W₀'s edges aren't shown to be better than the hybrids'. It has no vertex terms or vibrations, its gap of Si is 1.41 eV, or 26% over the 1.12 measured at room temperature, and a start from r²SCAN made seven crystals' gaps 6 to 15% narrower.", "GaN": {"valence": -0.8, "conduction": 3.11}}}, "binding_energy_eV": {"against a free H atom": {"with both in charge +4": {"HSE06": 4.57, "HISS": 4.74, "r²SCAN": 4.37}, "with both in charge +3": {"HSE06": 4.18, "HISS": 4.51, "r²SCAN": 4.05}, "with both in charge +2": {"HSE06": 3.89, "HISS": 3.99, "r²SCAN": 3.83}, "with both in charge +1": {"HSE06": 4.73, "HISS": 5.17, "r²SCAN": 4.77}, "with both in charge 0": {"HSE06": 4.89, "HISS": 4.93, "r²SCAN": 4.77}, "with both in charge −1": {"HSE06": 5.13, "HISS": 5.2, "r²SCAN": 4.98}, "with both in charge −2": {"HSE06": 5.06, "HISS": 5.1, "r²SCAN": 4.91}, "at the valence edge": {"HSE06": 4.57, "HISS": 4.74, "r²SCAN": 4.05}, "at mid-gap": {"HSE06": 4.31, "HISS": 4.8, "r²SCAN": 4.98}, "at the conduction edge": {"HSE06": 3.72, "HISS": 3.36, "r²SCAN": 4.01}}, "against interstitial H, as found at one place 5.1 Å into the GaN": {"at the valence edge, where HSE06 gives that the charge +1": {"HSE06": 1.51, "r²SCAN": 1.52}, "at mid-gap, where HSE06 gives that the charge +1": {"HSE06": 2.85, "r²SCAN": 3.64}, "at the conduction edge, where HSE06 gives that the charge −1": {"HSE06": 3.19, "r²SCAN": 3.63}}}, "reaction_energy_at_mid-gap_eV": {"exchanging atoms with H₂ molecules": {"HSE06": -2.04, "HISS": -2.54, "r²SCAN": -2.65}}, "effect on the gap of GaN": {"bare, it has a deep level in the gap, though the search didn't reach charge +5, which may be lower; with the passivant, it has a deep level in the gap": ["HSE06", "HISS", "TASK", "r²SCAN"]}, "lowest_held_charges_as_the_Fermi_level_rises_through_that_gap": {"bare": {"HSE06": ["+4", "+3", "+2", "−3"], "HISS": ["+4", "+3", "+2", "−1", "−2", "−3"], "TASK": ["+3", "+2", "−1", "−2", "−3"], "r²SCAN": ["+3", "+2", "−1", "−2", "−3"]}, "passivated": {"HSE06": ["+4", "+3", "+2", "−1", "−2"], "HISS": ["+4", "+3", "0", "−1", "−2"], "TASK": ["+4", "+3", "−1", "−2"], "r²SCAN": ["+3", "0", "−1", "−2"]}}, "charge_transition_levels_eV": {"bare": {"+4/+3": {"HSE06": 0.1, "HISS": 0.54, "TASK": -0.41, "r²SCAN": -0.4}, "+3/+2": {"HSE06": 1.16, "HISS": 1.33, "TASK": 0.74, "r²SCAN": 0.69}, "+2/+1, which are never the lowest together in HSE06": {"HSE06": 2.85, "HISS": 3.31, "TASK": 2.32, "r²SCAN": 2.22}, "+2/−1": {"HSE06": 1.88, "HISS": 2.16, "TASK": 1.21, "r²SCAN": 1.17}, "+2/−2": {"HSE06": 1.87, "HISS": 2.19, "TASK": 1.24, "r²SCAN": 1.21}, "+1/0, which are never the lowest together in HSE06": {"HSE06": 1.21, "HISS": 1.12, "TASK": 0.31, "r²SCAN": 0.2}, "0/−1, which are never the lowest together in HSE06": {"HSE06": 1.58, "HISS": 2.05, "TASK": 1.01, "r²SCAN": 1.09}, "−1/−2, which are never the lowest together in HSE06": {"HSE06": 1.83, "HISS": 2.28, "TASK": 1.32, "r²SCAN": 1.33}, "−2/−3": {"HSE06": 1.87, "HISS": 2.32, "TASK": 1.4, "r²SCAN": 1.47}}, "passivated": {"+4/+3": {"HSE06": 0.5, "HISS": 0.77, "TASK": 0.03, "r²SCAN": -0.07}, "+3/+2": {"HSE06": 1.45, "HISS": 1.86, "TASK": 1.03, "r²SCAN": 0.9}, "+3/0": {"HSE06": 1.5, "HISS": 1.78, "TASK": 0.81, "r²SCAN": 0.8}, "+2/+1, which are never the lowest together in HSE06": {"HSE06": 2.01, "HISS": 2.13, "TASK": 1.45, "r²SCAN": 1.29}, "+2/−1": {"HSE06": 1.47, "HISS": 1.75, "TASK": 0.74, "r²SCAN": 0.79}, "+1/0, which are never the lowest together in HSE06": {"HSE06": 1.05, "HISS": 1.35, "TASK": -0.04, "r²SCAN": 0.2}, "0/−1, which are never the lowest together in HSE06": {"HSE06": 1.34, "HISS": 1.78, "TASK": 0.82, "r²SCAN": 0.87}, "−1/−2": {"HSE06": 1.9, "HISS": 2.38, "TASK": 1.36, "r²SCAN": 1.4}}}, "agreement_of_the_functionals": {"spread_of_the_binding_energy_at_mid-gap": "0.67 eV, or 16% of HSE06's binding energy", "all_give_the_reaction_with_the_elements_one_sign": true}, "bare_at_mid-gap_in_HSE06": [{"charge": "+2", "net_spin_moment_mu_B": 1, "atoms": [{"atom": "N94", "bonds_angstrom": {"Ga109": 1.841, "Ga119": 1.85, "Ga79": 1.871}, "bond_angles_degrees": [111.9, 112.0, 113.8], "iao_charge": -0.91, "iao_charge_in_the_clean_stack": -0.85}, {"atom": "N98", "bonds_angstrom": {"N125": 1.446, "Ga107": 1.987, "Ga83": 2.003, "Ga114": 2.092}, "bond_angles_degrees": [100.6, 100.7, 101.3, 110.7, 117.2, 124.2], "iao_charge": -0.52, "iao_charge_in_the_clean_stack": -0.85}, {"atom": "N91", "bonds_angstrom": {"N125": 1.449, "Ga106": 1.982, "Ga76": 2.009, "Ga120": 2.114}, "bond_angles_degrees": [100.4, 101.0, 101.6, 110.6, 118.2, 122.8], "iao_charge": -0.52, "iao_charge_in_the_clean_stack": -0.85}, {"atom": "N125", "bonds_angstrom": {"N98": 1.446, "N91": 1.449}, "bond_angles_degrees": [118.5], "iao_charge": -0.06, "iao_charge_in_the_clean_stack": -0.85}, {"atom": "Ga136", "bonds_angstrom": {"O151": 1.9, "N135": 1.925, "N121": 1.944, "O225": 2.086}, "bond_angles_degrees": [90.0, 105.1, 110.6, 112.4, 117.7, 121.3], "iao_charge": 1.02, "iao_charge_in_the_clean_stack": 0.94}, {"atom": "Ga139", "bonds_angstrom": {"O151": 1.919, "N124": 1.922, "N134": 1.924, "O154": 1.971}, "bond_angles_degrees": [98.3, 108.5, 109.2, 109.4, 114.6, 116.0], "iao_charge": 1.02, "iao_charge_in_the_clean_stack": 0.94}, {"atom": "Ga143", "bonds_angstrom": {"O151": 1.907, "N129": 1.923, "N122": 1.925, "O158": 1.97}, "bond_angles_degrees": [90.1, 104.7, 106.9, 116.2, 117.0, 120.9], "iao_charge": 1.01, "iao_charge_in_the_clean_stack": 0.94}, {"atom": "O151", "bonds_angstrom": {"Ga136": 1.9, "Ga143": 1.907, "Ga139": 1.919}, "bond_angles_degrees": [114.4, 121.0, 124.0], "iao_charge": -0.73, "iao_charge_in_the_clean_stack": -0.84}], "distances_across_the_defect_angstrom": {"N98–N125": 1.45, "N91–N125": 1.45, "N98–N91": 2.49, "N94–N125": 2.67, "N94–N91": 3.17, "N94–N98": 3.21}, "new_bonds_angstrom": {"N91–N125": 1.45, "N98–N125": 1.45, "Ga136–O225": 2.09, "Ga139–O151": 1.92, "Ga143–O151": 1.91, "O212–Al252": 1.99}, "broken_bonds_angstrom": {"N125–Ga136": 3.38, "N125–Ga139": 3.82, "N125–Ga143": 3.15, "O151–Al230": 3.04, "O151–Al275": 3.53, "Al203–O237": 2.41, "O212–Al231": 2.9, "O225–Al252": 3.74}, "largest_move_of_a_host_atom_angstrom": {"within 5 Å": 2.14, "beyond": 1.82}, "hirshfeld_spins": {"N125": 0.61}, "hyperfine_couplings_MHz": [{"atom": "Ga107", "isotope": "Ga-69", "isotropic": 176.3, "principal_values": [165.5, 166.5, 196.9]}, {"atom": "Ga106", "isotope": "Ga-69", "isotropic": 172.7, "principal_values": [162.1, 163.0, 192.9]}, {"atom": "N125", "isotope": "N-14", "isotropic": 53.7, "principal_values": [12.9, 13.9, 134.1]}, {"atom": "N94", "isotope": "N-14", "isotropic": 11.9, "principal_values": [9.2, 9.2, 17.3]}], "localised_orbitals": [{"eV": -0.48, "spin": "down", "filling": 1.0, "share_on_the_near_atoms": 0.42, "largest_shares": {"N125": 0.13, "N98": 0.09, "N91": 0.07, "N94": 0.04}}, {"eV": -0.19, "spin": "up", "filling": 1.0, "share_on_the_near_atoms": 0.72, "largest_shares": {"N94": 0.32, "N125": 0.13, "N91": 0.08, "N98": 0.07}}, {"eV": 0.15, "spin": "down", "filling": 1.0, "share_on_the_near_atoms": 0.78, "largest_shares": {"N94": 0.56}}, {"eV": 0.54, "spin": "up", "filling": 1.0, "share_on_the_near_atoms": 0.84, "largest_shares": {"N125": 0.29, "N94": 0.27, "N98": 0.08, "N91": 0.08}}, {"eV": 3.49, "spin": "down", "filling": 0.0, "share_on_the_near_atoms": 0.67, "largest_shares": {"N125": 0.38, "N98": 0.06}}], "included_correction_for_periodic_images_eV": 0.45}], "passivated_in_HSE06": [{"charge": "+5", "net_spin_moment_mu_B": 1, "atoms": [{"atom": "H286", "bonds_angstrom": {"N94": 1.014}, "iao_charge": 0.28}, {"atom": "N94", "bonds_angstrom": {"H286": 1.014, "Ga109": 1.916, "Ga119": 1.927, "Ga79": 1.966}, "bond_angles_degrees": [104.7, 104.8, 105.7, 112.6, 113.1, 114.8], "iao_charge": -0.82, "iao_charge_in_the_clean_stack": -0.85}, {"atom": "N98", "bonds_angstrom": {"N125": 1.278, "Ga107": 2.034, "Ga114": 2.2, "Ga83": 2.295}, "bond_angles_degrees": [98.5, 101.8, 105.6, 111.0, 111.9, 126.6], "iao_charge": -0.44, "iao_charge_in_the_clean_stack": -0.85}, {"atom": "N91", "bonds_angstrom": {"N125": 1.21, "Ga106": 2.061}, "bond_angles_degrees": [123.1], "iao_charge": -0.31, "iao_charge_in_the_clean_stack": -0.85}, {"atom": "N125", "bonds_angstrom": {"N91": 1.21, "N98": 1.278}, "bond_angles_degrees": [142.7], "iao_charge": 0.24, "iao_charge_in_the_clean_stack": -0.85}, {"atom": "Ga76", "bonds_angstrom": {"N75": 1.866, "N61": 1.871, "N65": 1.878}, "bond_angles_degrees": [117.4, 118.7, 119.0], "iao_charge": 0.9, "iao_charge_in_the_clean_stack": 0.86}, {"atom": "Ga120", "bonds_angstrom": {"N105": 1.889, "N99": 1.907, "N135": 1.912}, "bond_angles_degrees": [112.1, 115.1, 117.9], "iao_charge": 0.9, "iao_charge_in_the_clean_stack": 0.85}, {"atom": "Ga136", "bonds_angstrom": {"O151": 1.92, "N135": 1.948, "N121": 1.957, "O225": 2.016}, "bond_angles_degrees": [95.9, 105.1, 107.6, 113.4, 113.6, 121.2], "iao_charge": 1.03, "iao_charge_in_the_clean_stack": 0.94}], "distances_across_the_defect_angstrom": {"N91–N125": 1.21, "N98–N125": 1.28, "N98–N91": 2.36, "N94–N125": 2.7, "N94–N91": 3.24, "N94–N98": 3.37}, "new_bonds_angstrom": {"N91–N125": 1.21, "N94–H286": 1.01, "N98–N125": 1.28, "Ga136–O225": 2.02, "Ga139–O151": 1.94, "Ga143–O151": 1.92, "O212–Al252": 2.02}, "broken_bonds_angstrom": {"Ga76–N91": 2.67, "N91–Ga120": 2.59, "N125–Ga136": 3.83, "N125–Ga139": 4.19, "N125–Ga143": 3.53, "O151–Al230": 3.24, "O151–Al275": 3.73, "Al203–O237": 2.35, "O212–Al231": 2.89, "O225–Al252": 3.81}, "largest_move_of_a_host_atom_angstrom": {"within 5 Å": 2.56, "beyond": 1.86}, "hirshfeld_spins": {"N125": 0.33, "N91": 0.24, "N98": 0.15}, "hyperfine_couplings_MHz": [{"atom": "N125", "isotope": "N-14", "isotropic": 91.3, "principal_values": [69.9, 72.1, 131.8]}, {"atom": "Ga106", "isotope": "Ga-69", "isotropic": 41.0, "principal_values": [20.8, 21.0, 81.0]}, {"atom": "N91", "isotope": "N-14", "isotropic": 26.9, "principal_values": [11.4, 12.9, 56.3]}, {"atom": "N98", "isotope": "N-14", "isotropic": 19.5, "principal_values": [8.8, 10.4, 39.1]}], "localised_orbitals": [{"eV": 0.6, "spin": "down", "filling": 0.0, "share_on_the_near_atoms": 0.78, "largest_shares": {"N125": 0.26, "N91": 0.21, "N98": 0.13, "Ga106": 0.05}}, {"eV": 1.42, "spin": "up", "filling": 0.0, "share_on_the_near_atoms": 0.72, "largest_shares": {"N125": 0.3, "N91": 0.23, "N98": 0.13, "Ga76": 0.06}}, {"eV": 1.66, "spin": "down", "filling": 0.0, "share_on_the_near_atoms": 0.7, "largest_shares": {"N125": 0.3, "N91": 0.22, "N98": 0.12, "Ga76": 0.06}}], "included_correction_for_periodic_images_eV": 3.06}, {"charge": "+4", "net_spin_moment_mu_B": 0, "atoms": [{"atom": "H286", "bonds_angstrom": {"N94": 1.011}, "iao_charge": 0.28}, {"atom": "N94", "bonds_angstrom": {"H286": 1.011, "Ga109": 1.918, "Ga119": 1.931, "Ga79": 1.98}, "bond_angles_degrees": [103.6, 104.8, 109.1, 112.1, 112.4, 114.0], "iao_charge": -0.82, "iao_charge_in_the_clean_stack": -0.85}, {"atom": "N98", "bonds_angstrom": {"N125": 1.324, "Ga83": 2.044, "Ga107": 2.154, "Ga114": 2.238}, "bond_angles_degrees": [94.4, 96.5, 101.0, 110.4, 122.5, 126.9], "iao_charge": -0.44, "iao_charge_in_the_clean_stack": -0.85}, {"atom": "N91", "bonds_angstrom": {"N125": 1.316, "Ga76": 2.054, "Ga106": 2.13}, "bond_angles_degrees": [96.8, 110.7, 127.2], "iao_charge": -0.44, "iao_charge_in_the_clean_stack": -0.85}, {"atom": "N125", "bonds_angstrom": {"N91": 1.316, "N98": 1.324}, "bond_angles_degrees": [123.4], "iao_charge": 0.07, "iao_charge_in_the_clean_stack": -0.85}, {"atom": "Ga120", "bonds_angstrom": {"N105": 1.916, "N135": 1.936, "N99": 1.943}, "bond_angles_degrees": [107.8, 111.5, 113.9], "iao_charge": 0.88, "iao_charge_in_the_clean_stack": 0.85}, {"atom": "Ga136", "bonds_angstrom": {"O151": 1.91, "N135": 1.936, "N121": 1.956, "O225": 2.028}, "bond_angles_degrees": [93.3, 104.2, 108.8, 113.4, 115.5, 122.0], "iao_charge": 1.03, "iao_charge_in_the_clean_stack": 0.94}, {"atom": "Ga139", "bonds_angstrom": {"O151": 1.927, "O154": 1.933, "N134": 1.935, "N124": 1.936}, "bond_angles_degrees": [101.8, 108.1, 109.9, 110.9, 112.3, 113.6], "iao_charge": 1.02, "iao_charge_in_the_clean_stack": 0.94}], "distances_across_the_defect_angstrom": {"N91–N125": 1.32, "N98–N125": 1.32, "N98–N91": 2.32, "N94–N125": 2.85, "N94–N91": 3.15, "N94–N98": 3.19}, "new_bonds_angstrom": {"N91–N125": 1.32, "N94–H286": 1.01, "N98–N125": 1.32, "Ga136–O225": 2.03, "Ga139–O151": 1.93, "Ga143–O151": 1.91, "O212–Al252": 2.01}, "broken_bonds_angstrom": {"N91–Ga120": 2.38, "N125–Ga136": 3.5, "N125–Ga139": 4.06, "N125–Ga143": 3.25, "O151–Al230": 3.14, "O151–Al275": 3.62, "Al203–O237": 2.37, "O212–Al231": 2.89, "O225–Al252": 3.78}, "largest_move_of_a_host_atom_angstrom": {"within 5 Å": 2.3, "beyond": 1.84}, "localised_orbitals": [{"eV": 1.4, "spin": "both", "filling": 0.0, "share_on_the_near_atoms": 0.78, "largest_shares": {"N125": 0.34, "N91": 0.16, "N98": 0.15}}], "included_correction_for_periodic_images_eV": 1.92}, {"charge": "+3", "net_spin_moment_mu_B": 1, "atoms": [{"atom": "H286", "bonds_angstrom": {"N94": 1.034}, "iao_charge": 0.29}, {"atom": "N94", "bonds_angstrom": {"H286": 1.034, "Ga109": 1.91, "Ga119": 1.922, "Ga79": 1.959}, "bond_angles_degrees": [103.9, 104.9, 107.6, 112.4, 112.9, 114.2], "iao_charge": -0.83, "iao_charge_in_the_clean_stack": -0.85}, {"atom": "N98", "bonds_angstrom": {"N125": 1.43, "Ga107": 1.999, "Ga83": 2.019, "Ga114": 2.123}, "bond_angles_degrees": [100.2, 100.4, 104.0, 110.7, 117.3, 122.3], "iao_charge": -0.52, "iao_charge_in_the_clean_stack": -0.85}, {"atom": "N91", "bonds_angstrom": {"N125": 1.433, "Ga106": 1.992, "Ga76": 2.024, "Ga120": 2.153}, "bond_angles_degrees": [99.7, 101.0, 104.1, 110.9, 118.2, 121.1], "iao_charge": -0.52, "iao_charge_in_the_clean_stack": -0.85}, {"atom": "N125", "bonds_angstrom": {"N98": 1.43, "N91": 1.433}, "bond_angles_degrees": [119.9], "iao_charge": -0.09, "iao_charge_in_the_clean_stack": -0.85}, {"atom": "Ga136", "bonds_angstrom": {"O151": 1.907, "N135": 1.93, "N121": 1.949, "O225": 2.058}, "bond_angles_degrees": [91.5, 104.6, 109.5, 113.2, 116.5, 121.8], "iao_charge": 1.02, "iao_charge_in_the_clean_stack": 0.94}, {"atom": "Ga139", "bonds_angstrom": {"O151": 1.921, "N134": 1.933, "N124": 1.933, "O154": 1.945}, "bond_angles_degrees": [100.3, 108.3, 109.5, 110.4, 113.4, 114.8], "iao_charge": 1.02, "iao_charge_in_the_clean_stack": 0.94}, {"atom": "Ga143", "bonds_angstrom": {"O151": 1.912, "N129": 1.926, "N122": 1.928, "O158": 1.953}, "bond_angles_degrees": [91.4, 105.6, 106.7, 115.3, 117.6, 119.8], "iao_charge": 1.02, "iao_charge_in_the_clean_stack": 0.94}], "distances_across_the_defect_angstrom": {"N98–N125": 1.43, "N91–N125": 1.43, "N98–N91": 2.48, "N94–N125": 2.67, "N94–N91": 3.22, "N94–N98": 3.26}, "new_bonds_angstrom": {"N91–N125": 1.43, "N94–H286": 1.03, "N98–N125": 1.43, "Ga136–O225": 2.06, "Ga139–O151": 1.92, "Ga143–O151": 1.91, "O212–Al252": 2.0}, "broken_bonds_angstrom": {"N125–Ga136": 3.45, "N125–Ga139": 3.87, "N125–Ga143": 3.23, "O151–Al230": 3.08, "O151–Al275": 3.57, "Al203–O237": 2.4, "O212–Al231": 2.89, "O225–Al252": 3.76}, "largest_move_of_a_host_atom_angstrom": {"within 5 Å": 2.19, "beyond": 1.83}, "hirshfeld_spins": {"N125": 0.54, "N91": 0.1, "N98": 0.1}, "hyperfine_couplings_MHz": [{"atom": "Ga106", "isotope": "Ga-69", "isotropic": 176.4, "principal_values": [163.3, 164.3, 201.8]}, {"atom": "Ga107", "isotope": "Ga-69", "isotropic": 174.1, "principal_values": [160.7, 161.9, 199.7]}, {"atom": "N125", "isotope": "N-14", "isotropic": 38.6, "principal_values": [1.1, 2.4, 112.3]}, {"atom": "H286", "isotope": "H-1", "isotropic": -20.7, "principal_values": [-42.9, -42.3, 23.2]}], "localised_orbitals": [{"eV": -0.88, "spin": "down", "filling": 1.0, "share_on_the_near_atoms": 0.51, "largest_shares": {"N125": 0.15, "N91": 0.11, "N98": 0.11, "N65": 0.03}}, {"eV": -0.34, "spin": "up", "filling": 1.0, "share_on_the_near_atoms": 0.81, "largest_shares": {"N125": 0.31, "N98": 0.15, "N91": 0.15}}, {"eV": 2.37, "spin": "down", "filling": 0.0, "share_on_the_near_atoms": 0.88, "largest_shares": {"N125": 0.44, "N98": 0.09, "N91": 0.09}}], "included_correction_for_periodic_images_eV": 1.1}, {"charge": "+2", "net_spin_moment_mu_B": 0, "atoms": [{"atom": "H286", "bonds_angstrom": {"N125": 1.054}, "iao_charge": 0.29}, {"atom": "N94", "bonds_angstrom": {"Ga109": 1.855, "Ga119": 1.864, "Ga79": 1.891}, "bond_angles_degrees": [111.9, 112.8, 113.7], "iao_charge": -0.92, "iao_charge_in_the_clean_stack": -0.85}, {"atom": "N98", "bonds_angstrom": {"N125": 1.507, "Ga107": 1.945, "Ga83": 1.989, "Ga114": 2.065}, "bond_angles_degrees": [101.1, 102.8, 102.8, 112.5, 116.0, 120.6], "iao_charge": -0.56, "iao_charge_in_the_clean_stack": -0.85}, {"atom": "N91", "bonds_angstrom": {"N125": 1.511, "Ga106": 1.94, "Ga76": 1.995, "Ga120": 2.084}, "bond_angles_degrees": [101.7, 102.6, 103.0, 112.5, 116.9, 119.3], "iao_charge": -0.55, "iao_charge_in_the_clean_stack": -0.85}, {"atom": "N125", "bonds_angstrom": {"H286": 1.054, "N98": 1.507, "N91": 1.511}, "bond_angles_degrees": [101.8, 102.9, 119.2], "iao_charge": -0.26, "iao_charge_in_the_clean_stack": -0.85}, {"atom": "Ga136", "bonds_angstrom": {"O151": 1.902, "N135": 1.925, "N121": 1.941, "O225": 2.096}, "bond_angles_degrees": [90.0, 105.5, 110.4, 112.1, 118.1, 120.9], "iao_charge": 1.02, "iao_charge_in_the_clean_stack": 0.94}, {"atom": "Ga139", "bonds_angstrom": {"O151": 1.919, "N124": 1.925, "N134": 1.926, "O154": 1.96}, "bond_angles_degrees": [98.9, 109.1, 109.1, 109.9, 114.0, 115.3], "iao_charge": 1.01, "iao_charge_in_the_clean_stack": 0.94}, {"atom": "Ga143", "bonds_angstrom": {"O151": 1.911, "N122": 1.923, "N129": 1.925, "O158": 1.975}, "bond_angles_degrees": [90.1, 104.5, 107.2, 116.0, 116.6, 121.4], "iao_charge": 1.01, "iao_charge_in_the_clean_stack": 0.94}], "distances_across_the_defect_angstrom": {"N98–N125": 1.51, "N91–N125": 1.51, "N98–N91": 2.6, "N94–N125": 2.65, "N94–N91": 3.25, "N94–N98": 3.29}, "new_bonds_angstrom": {"N91–N125": 1.51, "N98–N125": 1.51, "N125–H286": 1.05, "Ga136–O225": 2.1, "Ga139–O151": 1.92, "Ga143–O151": 1.91, "O212–Al252": 1.99}, "broken_bonds_angstrom": {"N125–Ga136": 3.38, "N125–Ga139": 3.82, "N125–Ga143": 3.16, "O151–Al230": 3.05, "O151–Al275": 3.54, "Al203–O237": 2.41, "O212–Al231": 2.89, "O225–Al252": 3.75}, "largest_move_of_a_host_atom_angstrom": {"within 5 Å": 2.14, "beyond": 1.82}, "localised_orbitals": [{"eV": -0.53, "spin": "both", "filling": 1.0, "share_on_the_near_atoms": 0.37, "largest_shares": {"N94": 0.09, "N125": 0.07, "N91": 0.05, "N98": 0.05}}, {"eV": 0.22, "spin": "both", "filling": 1.0, "share_on_the_near_atoms": 0.83, "largest_shares": {"N125": 0.25, "N94": 0.24, "N98": 0.07, "N91": 0.07}}], "included_correction_for_periodic_images_eV": 0.46}, {"charge": "+1", "net_spin_moment_mu_B": 1, "atoms": [{"atom": "H286", "bonds_angstrom": {"N94": 1.024}, "iao_charge": 0.3}, {"atom": "N94", "bonds_angstrom": {"H286": 1.024, "Ga109": 1.935, "Ga119": 1.948, "Ga79": 1.971}, "bond_angles_degrees": [103.7, 106.0, 111.0, 111.1, 111.1, 113.6], "iao_charge": -0.83, "iao_charge_in_the_clean_stack": -0.85}, {"atom": "N98", "bonds_angstrom": {"Ga114": 1.919, "Ga107": 1.92, "Ga83": 1.937}, "bond_angles_degrees": [115.1, 115.5, 116.7], "iao_charge": -0.59, "iao_charge_in_the_clean_stack": -0.85}, {"atom": "N91", "bonds_angstrom": {"Ga106": 1.889, "Ga120": 1.899, "Ga76": 1.932}, "bond_angles_degrees": [105.6, 106.6, 114.1], "iao_charge": -0.92, "iao_charge_in_the_clean_stack": -0.85}, {"atom": "N125", "bonds_angstrom": {"O151": 1.49, "Ga136": 1.928, "Ga139": 1.989, "Ga143": 2.021}, "bond_angles_degrees": [89.3, 105.8, 110.4, 111.7, 115.1, 120.7], "iao_charge": -0.47, "iao_charge_in_the_clean_stack": -0.85}, {"atom": "Ga136", "bonds_angstrom": {"N135": 1.865, "N121": 1.884, "N125": 1.928}, "bond_angles_degrees": [118.2, 118.5, 122.8], "iao_charge": 0.98, "iao_charge_in_the_clean_stack": 0.94}, {"atom": "O151", "bonds_angstrom": {"N125": 1.49, "Al230": 1.986, "Al275": 2.136}, "bond_angles_degrees": [92.5, 120.4, 123.3], "iao_charge": -0.52, "iao_charge_in_the_clean_stack": -0.84}], "distances_across_the_defect_angstrom": {"N94–N91": 3.26, "N98–N91": 3.39, "N94–N98": 3.44, "N91–N125": 4.0, "N94–N125": 4.1, "N98–N125": 4.36}, "new_bonds_angstrom": {"N94–H286": 1.02, "N125–O151": 1.49}, "broken_bonds_angstrom": {"Ga136–O151": 2.42}, "largest_move_of_a_host_atom_angstrom": {"within 5 Å": 1.03, "beyond": 0.2}, "hirshfeld_spins": {"N98": 0.74}, "hyperfine_couplings_MHz": [{"atom": "N98", "isotope": "N-14", "isotropic": 34.1, "principal_values": [-4.4, -4.3, 111.0]}, {"atom": "Ga114", "isotope": "Ga-69", "isotropic": -107.4, "principal_values": [-110.1, -107.8, -104.4]}, {"atom": "Ga83", "isotope": "Ga-69", "isotropic": -95.4, "principal_values": [-100.2, -96.9, -89.0]}, {"atom": "N91", "isotope": "N-14", "isotropic": 6.4, "principal_values": [4.4, 4.5, 10.4]}], "localised_orbitals": [{"eV": -0.33, "spin": "down", "filling": 1.0, "share_on_the_near_atoms": 0.39, "largest_shares": {"N91": 0.24, "N103": 0.04, "N99": 0.04}}, {"eV": 1.58, "spin": "down", "filling": 0.0, "share_on_the_near_atoms": 0.83, "largest_shares": {"N98": 0.66}}], "included_correction_for_periodic_images_eV": 0.12}, {"charge": "0", "net_spin_moment_mu_B": 2, "atoms": [{"atom": "H286", "bonds_angstrom": {"N98": 1.025}, "iao_charge": 0.31}, {"atom": "N94", "bonds_angstrom": {"Ga109": 1.874, "Ga119": 1.878, "Ga79": 1.89}, "bond_angles_degrees": [110.4, 110.4, 110.7], "iao_charge": -0.91, "iao_charge_in_the_clean_stack": -0.85}, {"atom": "N98", "bonds_angstrom": {"H286": 1.025, "Ga107": 1.942, "Ga114": 1.943, "Ga83": 1.952}, "bond_angles_degrees": [104.7, 105.1, 110.5, 111.1, 112.4, 112.6], "iao_charge": -0.83, "iao_charge_in_the_clean_stack": -0.85}, {"atom": "N91", "bonds_angstrom": {"Ga106": 1.922, "Ga120": 1.923, "Ga76": 1.938}, "bond_angles_degrees": [114.8, 115.3, 117.6], "iao_charge": -0.59, "iao_charge_in_the_clean_stack": -0.85}, {"atom": "N125", "bonds_angstrom": {"Ga143": 1.922, "Ga136": 1.927, "Ga139": 1.929}, "bond_angles_degrees": [113.7, 116.0, 120.9], "iao_charge": -0.6, "iao_charge_in_the_clean_stack": -0.85}], "distances_across_the_defect_angstrom": {"N94–N98": 3.26, "N98–N91": 3.42, "N94–N91": 3.43, "N94–N125": 3.48, "N98–N125": 3.61, "N91–N125": 3.78}, "new_bonds_angstrom": {"N98–H286": 1.02}, "largest_move_of_a_host_atom_angstrom": {"within 5 Å": 0.36, "beyond": 0.07}, "hirshfeld_spins": {"N125": 0.74, "N91": 0.73, "O151": 0.12}, "hyperfine_couplings_MHz": [{"atom": "N91", "isotope": "N-14", "isotropic": 17.3, "principal_values": [-1.8, -1.7, 55.4]}, {"atom": "N125", "isotope": "N-14", "isotropic": 15.6, "principal_values": [-4.0, -3.8, 54.7]}, {"atom": "O151", "isotope": "O-17", "isotropic": -19.4, "principal_values": [-42.4, -7.9, -7.8]}, {"atom": "N94", "isotope": "N-14", "isotropic": 6.2, "principal_values": [4.1, 4.4, 10.1]}], "localised_orbitals": [{"eV": 0.04, "spin": "up", "filling": 1.0, "share_on_the_near_atoms": 0.66, "largest_shares": {"N94": 0.51}}, {"eV": 0.17, "spin": "down", "filling": 1.0, "share_on_the_near_atoms": 0.73, "largest_shares": {"N94": 0.53}}, {"eV": 1.87, "spin": "down", "filling": 0.0, "share_on_the_near_atoms": 0.82, "largest_shares": {"N91": 0.61}}, {"eV": 2.36, "spin": "down", "filling": 0.0, "share_on_the_near_atoms": 0.78, "largest_shares": {"N125": 0.63, "O151": 0.11}}], "included_correction_for_periodic_images_eV": 0.0}, {"charge": "−1", "net_spin_moment_mu_B": 1, "atoms": [{"atom": "H286", "bonds_angstrom": {"N98": 1.028}, "iao_charge": 0.33}, {"atom": "N94", "bonds_angstrom": {"Ga109": 1.851, "Ga119": 1.865, "Ga79": 1.875}, "bond_angles_degrees": [110.8, 112.0, 112.8], "iao_charge": -0.92, "iao_charge_in_the_clean_stack": -0.85}, {"atom": "N98", "bonds_angstrom": {"H286": 1.028, "Ga114": 1.933, "Ga107": 1.937, "Ga83": 1.948}, "bond_angles_degrees": [103.7, 109.1, 109.4, 110.7, 111.6, 112.1], "iao_charge": -0.83, "iao_charge_in_the_clean_stack": -0.85}, {"atom": "N91", "bonds_angstrom": {"Ga106": 1.85, "Ga120": 1.86, "Ga76": 1.869}, "bond_angles_degrees": [110.8, 112.1, 113.6], "iao_charge": -0.93, "iao_charge_in_the_clean_stack": -0.85}, {"atom": "N125", "bonds_angstrom": {"Ga143": 1.917, "Ga139": 1.924, "Ga136": 1.924}, "bond_angles_degrees": [113.9, 116.6, 121.5], "iao_charge": -0.59, "iao_charge_in_the_clean_stack": -0.85}], "distances_across_the_defect_angstrom": {"N98–N91": 3.28, "N94–N98": 3.3, "N94–N91": 3.36, "N94–N125": 3.53, "N98–N125": 3.61, "N91–N125": 3.66}, "new_bonds_angstrom": {"N98–H286": 1.03}, "largest_move_of_a_host_atom_angstrom": {"within 5 Å": 0.37, "beyond": 0.07}, "hirshfeld_spins": {"N125": 0.74, "O151": 0.12}, "hyperfine_couplings_MHz": [{"atom": "N125", "isotope": "N-14", "isotropic": 32.0, "principal_values": [-7.5, -7.4, 111.0]}, {"atom": "Ga136", "isotope": "Ga-69", "isotropic": -95.4, "principal_values": [-99.2, -95.3, -91.8]}, {"atom": "Ga143", "isotope": "Ga-69", "isotropic": -88.6, "principal_values": [-92.5, -90.6, -82.7]}, {"atom": "O151", "isotope": "O-17", "isotropic": -40.7, "principal_values": [-84.8, -18.8, -18.5]}], "localised_orbitals": [{"eV": 0.48, "spin": "up", "filling": 1.0, "share_on_the_near_atoms": 0.72, "largest_shares": {"N94": 0.33, "N91": 0.23}}, {"eV": 0.48, "spin": "down", "filling": 1.0, "share_on_the_near_atoms": 0.71, "largest_shares": {"N94": 0.31, "N91": 0.23}}, {"eV": 0.98, "spin": "up", "filling": 1.0, "share_on_the_near_atoms": 0.76, "largest_shares": {"N91": 0.35, "N94": 0.28}}, {"eV": 1.02, "spin": "down", "filling": 1.0, "share_on_the_near_atoms": 0.77, "largest_shares": {"N91": 0.34, "N94": 0.29}}, {"eV": 2.72, "spin": "down", "filling": 0.0, "share_on_the_near_atoms": 0.8, "largest_shares": {"N125": 0.66, "O151": 0.12}}], "included_correction_for_periodic_images_eV": 0.11, "near_atoms_angstrom": {"H286": [0.41, 0.18, -0.24], "N98": [1.36, 0.46, -0.51], "N94": [-0.89, -1.95, -0.46], "N91": [-1.81, 1.28, -0.48], "N125": [-0.43, -0.2, 2.56], "Ga114": [2.62, -0.85, 0.15], "Ga83": [1.3, 0.44, -2.46], "Ga107": [1.73, 2.23, 0.19], "N65": [-0.45, -0.07, -3.06], "Ga79": [-0.88, -1.85, -2.34], "Ga109": [0.41, -3.11, 0.17], "Ga76": [-1.76, 1.21, -2.35], "Ga143": [1.36, 0.43, 2.86], "Ga106": [-1.34, 2.93, 0.2], "N129": [2.62, -0.82, 2.09], "N97": [2.2, -2.62, -0.49], "Ga119": [-2.59, -2.36, 0.17], "Ga120": [-3.46, 0.7, 0.16], "Ga136": [-1.79, 1.13, 2.87], "Ga139": [-0.92, -2.03, 2.89]}}, {"charge": "−2", "net_spin_moment_mu_B": 0, "atoms": [{"atom": "H286", "bonds_angstrom": {"N98": 1.03}, "iao_charge": 0.34}, {"atom": "N94", "bonds_angstrom": {"Ga109": 1.846, "Ga79": 1.853, "Ga119": 1.857}, "bond_angles_degrees": [112.8, 113.2, 114.1], "iao_charge": -0.92, "iao_charge_in_the_clean_stack": -0.85}, {"atom": "N98", "bonds_angstrom": {"H286": 1.03, "Ga114": 1.933, "Ga83": 1.937, "Ga107": 1.939}, "bond_angles_degrees": [106.5, 107.4, 107.6, 111.0, 111.2, 112.7], "iao_charge": -0.82, "iao_charge_in_the_clean_stack": -0.85}, {"atom": "N91", "bonds_angstrom": {"Ga106": 1.847, "Ga76": 1.852, "Ga120": 1.854}, "bond_angles_degrees": [112.0, 112.4, 115.6], "iao_charge": -0.92, "iao_charge_in_the_clean_stack": -0.85}, {"atom": "N125", "bonds_angstrom": {"Ga143": 1.842, "Ga139": 1.851, "Ga136": 1.864}, "bond_angles_degrees": [110.4, 111.9, 117.7], "iao_charge": -0.92, "iao_charge_in_the_clean_stack": -0.85}], "distances_across_the_defect_angstrom": {"N98–N91": 3.3, "N94–N98": 3.34, "N98–N125": 3.41, "N94–N125": 3.42, "N94–N91": 3.43, "N91–N125": 3.53}, "new_bonds_angstrom": {"N98–H286": 1.03}, "largest_move_of_a_host_atom_angstrom": {"within 5 Å": 0.16, "beyond": 0.11}, "localised_orbitals": [{"eV": 0.75, "spin": "both", "filling": 1.0, "share_on_the_near_atoms": 0.7, "largest_shares": {"N125": 0.22, "N94": 0.2, "N91": 0.13, "O151": 0.05}}, {"eV": 1.29, "spin": "both", "filling": 1.0, "share_on_the_near_atoms": 0.81, "largest_shares": {"N125": 0.4, "N91": 0.23}}, {"eV": 1.42, "spin": "both", "filling": 1.0, "share_on_the_near_atoms": 0.78, "largest_shares": {"N94": 0.37, "N91": 0.23}}], "included_correction_for_periodic_images_eV": 0.47}], "hydrogen's_vibrations_in_r²SCAN": {"charge": "−1", "stretches_with_only_that_bond's_atoms_moving_per_cm": [{"bond": "N98–H286", "length_angstrom": 1.031, "with_H": {"harmonic": 3278, "anharmonic_fundamental": 3096}, "with_D": {"harmonic": 2395, "anharmonic_fundamental": 2298}}], "harmonic_modes_of_its_H_with_all_other_atoms_held_per_cm": [942, 1063, 3170], "their_zero_point_energy_eV": {"H": 0.321, "D": 0.227}}, "higher_forms_with_the_passivant": {"charge +5": {"HSE06": [{"eV_higher": 1.6, "net_spin_moment_mu_B": 1, "new_bonds_angstrom": {"N91–N125": 1.32, "N98–N125": 1.32, "Ga136–O225": 1.95, "Ga139–O151": 2.12, "Ga143–O151": 2.04, "O151–H286": 1.02, "O212–Al252": 2.04}, "broken_bonds_angstrom": {"N125–Ga136": 3.6, "N125–Ga139": 4.01, "N125–Ga143": 3.38, "O151–Al230": 3.41, "O151–Al275": 3.87, "O212–Al231": 2.9, "O225–Al252": 3.85}}, {"eV_higher": 1.98, "net_spin_moment_mu_B": 1, "new_bonds_angstrom": {"N91–N125": 1.26, "N98–N125": 1.37, "N129–H286": 1.03, "Ga136–O225": 2.03, "Ga139–O151": 1.95, "Ga143–O151": 1.92, "O212–Al252": 2.0}, "broken_bonds_angstrom": {"Ga76–N91": 2.68, "N125–Ga136": 3.85, "N125–Ga139": 4.02, "N125–Ga143": 3.65, "N129–Ga147": 2.81, "O151–Al230": 3.19, "O151–Al275": 3.64, "O212–Al231": 2.93, "O225–Al252": 3.79}}, {"eV_higher": 2.39, "net_spin_moment_mu_B": 1, "new_bonds_angstrom": {"N65–H286": 1.03, "N91–N125": 1.4, "N98–N125": 1.24, "Ga136–O225": 2.03, "Ga139–O151": 1.93, "Ga143–O151": 1.91, "O212–Al252": 2.0}, "broken_bonds_angstrom": {"Ga50–N65": 2.39, "Ga83–N98": 3.15, "N125–Ga136": 3.73, "N125–Ga139": 3.93, "N125–Ga143": 3.58, "O151–Al230": 3.2, "O151–Al275": 3.68, "Al203–O237": 2.43, "O212–Al231": 2.89, "O225–Al252": 3.79}}]}, "charge +4": {"r²SCAN": [{"eV_higher": 0.97, "net_spin_moment_mu_B": 0, "new_bonds_angstrom": {"N91–N125": 1.53, "N94–N125": 1.55, "N98–N125": 1.54, "N125–H286": 1.04, "Ga136–O225": 2.01, "Ga139–O151": 1.96, "Ga143–O151": 1.94, "O212–Al252": 2.02}, "broken_bonds_angstrom": {"N125–Ga136": 3.75, "N125–Ga139": 3.7, "N125–Ga143": 3.57, "O151–Al230": 3.32, "O151–Al275": 3.78, "Al203–O237": 2.3, "O212–Al231": 2.86, "O225–Al252": 3.82}}, {"eV_higher": 2.28, "net_spin_moment_mu_B": 0, "new_bonds_angstrom": {"N91–N125": 1.4, "N98–N125": 1.4, "N129–H286": 1.03, "Ga136–O225": 2.04, "Ga139–O151": 1.94, "Ga143–O151": 1.91, "O212–Al252": 2.0}, "broken_bonds_angstrom": {"N125–Ga136": 3.58, "N125–Ga139": 3.83, "N125–Ga143": 3.35, "N129–Ga147": 2.82, "O151–Al230": 3.08, "O151–Al275": 3.53, "O212–Al231": 2.91, "O225–Al252": 3.77}}]}, "charge +3": {"r²SCAN": [{"eV_higher": 0.65, "net_spin_moment_mu_B": 1, "new_bonds_angstrom": {"N94–H286": 1.02, "N98–N125": 1.19, "Ga107–N125": 2.0, "Ga114–N125": 2.01, "Ga136–O225": 2.09, "Ga139–O151": 1.93, "Ga143–O151": 1.92, "O212–Al252": 2.01}, "broken_bonds_angstrom": {"N98–Ga107": 2.67, "N98–Ga114": 2.81, "N125–Ga136": 4.63, "N125–Ga139": 4.67, "N125–Ga143": 3.03, "O151–Al230": 3.22, "O151–Al275": 3.72, "Al203–O237": 2.37, "O212–Al231": 2.85, "O225–Al252": 3.79}}, {"eV_higher": 2.59, "net_spin_moment_mu_B": 1, "new_bonds_angstrom": {"N65–H286": 1.01, "Ga79–H286": 1.87, "N91–N125": 1.46, "N98–N125": 1.46, "Ga136–O225": 2.06, "Ga139–O151": 1.92, "Ga143–O151": 1.91, "O212–Al252": 2.01}, "broken_bonds_angstrom": {"N65–Ga79": 2.81, "N125–Ga136": 3.41, "N125–Ga139": 3.84, "N125–Ga143": 3.16, "O151–Al230": 3.06, "O151–Al275": 3.54, "Al203–O237": 2.37, "O212–Al231": 2.85, "O225–Al252": 3.76}}, {"eV_higher": 2.74, "net_spin_moment_mu_B": 1, "new_bonds_angstrom": {"N91–N125": 1.47, "N98–N125": 1.47, "N129–H286": 1.03, "Ga136–O225": 2.07, "Ga139–O151": 1.94, "Ga143–O151": 1.91, "O212–Al252": 1.98}, "broken_bonds_angstrom": {"N125–Ga136": 3.44, "N125–Ga139": 3.84, "N125–Ga143": 3.19, "N129–Ga147": 2.81, "O151–Al230": 3.04, "O151–Al275": 3.48, "O212–Al231": 2.93, "O225–Al252": 3.75}}, {"eV_higher": 2.99, "net_spin_moment_mu_B": 1, "new_bonds_angstrom": {"N91–N125": 1.47, "N98–N125": 1.47, "Ga136–O225": 2.02, "Ga139–O151": 2.07, "Ga143–O151": 2.06, "O151–H286": 0.97, "O212–Al252": 2.01}, "broken_bonds_angstrom": {"N125–Ga136": 3.46, "N125–Ga139": 3.86, "N125–Ga143": 3.17, "O151–Al230": 3.1, "O151–Al275": 3.49, "O212–Al231": 2.84, "O225–Al252": 3.81}}]}, "charge +2": {"r²SCAN": [{"eV_higher": 1.53, "net_spin_moment_mu_B": 0, "new_bonds_angstrom": {"N94–H286": 1.02, "N125–O151": 1.57}, "broken_bonds_angstrom": {"O151–Al275": 2.37}}, {"eV_higher": 1.56, "net_spin_moment_mu_B": 2, "new_bonds_angstrom": {"N98–H286": 1.02, "N125–O151": 1.57}, "broken_bonds_angstrom": {"O151–Al275": 2.36}}, {"eV_higher": 1.9, "net_spin_moment_mu_B": 0, "new_bonds_angstrom": {"N98–H286": 1.02, "N125–O151": 1.56}, "broken_bonds_angstrom": {"O151–Al275": 2.31}}, {"eV_higher": 2.14, "net_spin_moment_mu_B": 0, "new_bonds_angstrom": {"N91–H286": 1.03, "N125–O151": 1.56}, "broken_bonds_angstrom": {"O151–Al275": 2.33}}, {"eV_higher": 2.92, "net_spin_moment_mu_B": 0, "new_bonds_angstrom": {"N125–H286": 1.02}}]}, "charge +1": {"HSE06": [{"eV_higher": 0.37, "net_spin_moment_mu_B": 1, "new_bonds_angstrom": {"N94–H286": 1.02}}], "r²SCAN": [{"eV_higher": 0.07, "net_spin_moment_mu_B": 1, "new_bonds_angstrom": {"N94–H286": 1.02}}, {"eV_higher": 0.11, "net_spin_moment_mu_B": 3, "new_bonds_angstrom": {"N98–H286": 1.02}}, {"eV_higher": 0.19, "net_spin_moment_mu_B": 1, "new_bonds_angstrom": {"N125–H286": 1.02}}]}, "charge 0": {"r²SCAN": [{"eV_higher": 0.06, "net_spin_moment_mu_B": 2, "new_bonds_angstrom": {"N125–H286": 1.03}}, {"eV_higher": 0.25, "net_spin_moment_mu_B": 0, "new_bonds_angstrom": {"N98–H286": 1.03, "N125–O151": 1.51, "O155–Al213": 2.22}, "broken_bonds_angstrom": {"Ga136–O151": 2.63}}, {"eV_higher": 0.68, "net_spin_moment_mu_B": 0, "new_bonds_angstrom": {"N125–H286": 1.03}}, {"eV_higher": 0.8, "net_spin_moment_mu_B": 0, "new_bonds_angstrom": {"N98–H286": 1.03}}, {"eV_higher": 0.87, "net_spin_moment_mu_B": 0, "new_bonds_angstrom": {"N91–H286": 1.03}}]}, "charge −1": {"r²SCAN": [{"eV_higher": 0.09, "net_spin_moment_mu_B": 1, "new_bonds_angstrom": {"N94–H286": 1.03}}]}}, "run_times": ["r²SCAN relaxation in our DFT code, 50 runs (284 to 286 atoms): 75 to 1,506 s each on 16 vCPUs (AMD EPYC, AMD EPYC 9755, AMD EPYC 9R45, Intel Xeon, Intel Xeon 6975P-C).", "search of the defect's forms with the learned potential PET-MAD, 6 runs (284 to 286 atoms): 137 to 578 s each on 16 vCPUs (AMD EPYC, Intel Xeon).", "r²SCAN single point with a search for lower states in our DFT code, 9 runs (284 to 286 atoms): 141 to 1,100 s each on 16 vCPUs (AMD EPYC, AMD EPYC 9755, Intel Xeon, Intel Xeon 6975P-C).", "r²SCAN rough single points on the proposed forms in our DFT code, 19 runs (284 to 286 atoms): 87 to 568 s each on 16 vCPUs (AMD EPYC, AMD EPYC 9755, Intel Xeon, Intel Xeon 6975P-C).", "relaxations with a learned potential, and not DFT, 34 runs (284 to 286 atoms): 6 to 25 s each on one shared H100.", "r²SCAN relaxation in our DFT code, 123 runs (284 to 285 atoms): 11 to 43 s each on one H100.", "r²SCAN single point with a search for lower states in our DFT code, 17 runs (284 to 285 atoms): 13 to 28 s each on one H100.", "HSE06 relaxation in our DFT code, 4 runs (285 to 286 atoms): 310 to 690 s each on 16 vCPUs (AMD EPYC, Intel Xeon).", "HSE06 single point with a search for lower states in our DFT code, 4 runs (285 to 286 atoms): 611 to 1,440 s each on 32 vCPUs (AMD EPYC, Intel Xeon).", "HSE06 relaxation in our DFT code, 24 runs (284 to 285 atoms): 17 to 78 s each on one H100.", "HSE06 single point with a search for lower states in our DFT code, 16 runs (284 to 285 atoms): 38 to 106 s each on one H100.", "HISS single point with a search for lower states in our DFT code, 16 runs (284 to 285 atoms): 54 to 136 s each on one H100.", "HISS single point with a search for lower states in our DFT code (285 atoms): 607 s on 32 vCPUs (AMD EPYC).", "TASK single point with a search for lower states in our DFT code, 16 runs (284 to 285 atoms): 13 to 34 s each on one H100.", "TASK single point with a search for lower states in our DFT code (285 atoms): 132 s on 16 vCPUs (AMD EPYC).", "r²SCAN displacements of hydrogen in our DFT code (285 atoms): 2,097 s on 16 vCPUs (AMD EPYC 9755).", "HSE06 relaxation in our DFT code (286 atoms): 382 s on 32 vCPUs (AMD EPYC)."]}